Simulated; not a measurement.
{"film": "amorphous In–Nb oxide (In:Nb = 5:1)", "defect": "an oxygen vacancy", "series": "Oxygen vacancies in amorphous In–Nb oxide (In:Nb = 5:1), from site to site", "method": "Plane-wave PAW DFT in our DFT code, at the one k-point (¼, ¼, ¼) and at the film's own fixed lattice. r²SCAN found the structures, with the middle of a smooth cutoff at 330 eV in the searches and then at 540 eV. HSE06, DD-PBE0 and HISS are single points at those structures, at 510 eV. DD-PBE0 has 1/ε∞ = 0.242 of exact exchange, by the film's calculated ε∞, and HISS is a double range-separated hybrid. An even number of electrons was relaxed without spin, and then tested for a lower magnetic state in r²SCAN, but in the hybrids' single points only at saddles with a narrow gap, and where Nb has about a fifth or more of r²SCAN's highest filled level. \"HSE06, relaxed\" is no single point, but has each structure converged again in HSE06. At each charge DFT relaxed starting structures about the site, and for a full shell that stayed there a learned potential proposed more. The lowest form at the site was taken, which needn't be the lowest in the cell. Where hops were searched, it then settled, step by step, into any lower minimum that it reaches with its electrons kept, either over less than 0.2 eV or, if that minimum is no hop away, by a way no higher than its lowest hop. Values are for the settled form unless they say otherwise. No search was made for single electrons on one or two Nb ions, which r²SCAN may not hold. A vacancy lies at that O site of the perfect film which is left over when all O are matched to those by the least movement, so it can move while trapped electrons stay on some of the same metals. An ionised one often settles at another site, and its main level then includes that move. Annealing, which wasn't done, would let an ionised one find lower sites and the glass close up further about it, and so raise its levels. Where no other start held two electrons, some moved metals or an O by 1 to 3 Å to make room for them, and how fast such a form arises is unknown. A formation energy has the Fermi level at the conduction edge, counts O from ½O₂ and H from ½H₂ at rest, and has Kumagai and Oba's correction for a charge's images. A level (q/q′) is the Fermi level at which those charges tie. Levels are counted from the same method's conduction edge in the perfect cell, with its atoms at rest, so a negative one is in the gap and a positive one in the band. That edge is at Γ, from a 2×2×2 mesh. Electrons that spread over more than a quarter of the atoms are the band's, and give no value. Atoms' shares and charges, lengths and harmonic wavenumbers are r²SCAN's. A free energy adds the ideal gas and three modes for each atom that comes or goes, and no other change in the film's vibrations or edges. To see whether the glass itself had relaxed, each full shell's form was undone, with any missing O put back in the best of up to 25 holes. A form one hop away wasn't, and may include such a gain. It's the end of one of the lowest few hops, and others may end lower. A metal counts as bonded to O and to H within 2.65 and 2.45 Å for In and 2.65 and 2.35 Å for Nb. A bond to O is broken or made if it passes that by 0.15 Å on both sides. Coordinates are in Å from the O, the vacant site, the H or the middle of two H.", "film's_making": "The film is modelled by 6 cubic and periodic cells of 160 atoms, with no surface and no hydrogen of their own. They're fully oxidised (In at +3, Nb at +5), so no cation dopes them, and they have no carriers. A learned potential cooled each from a melt, at 30 K/ps from 1,900 to 700 K, at no pressure. Its cations began mixed at random, and cells so small can't show whether they would separate. r²SCAN relaxed the cells to zero pressure, though a cube keeps a shear stress, mostly of 1 to 2 GPa, and aged them: it put a vacancy (neutral, and +2) or a proton at each O, or a hydride beside each metal atom, relaxed, undid that and relaxed again, and kept forms that were over 0.04 eV lower with no O–O or metal–metal bond. A wider search can still find lower ones. A sputtered or ALD film isn't made so, and its structure may differ.", "known_errors": "A random sample of defects was repeated, across some tens of amorphous oxides of In or Sn with various other cations. At the same structures, 34 r²SCAN levels differed in VASP by 0.03 eV, and 70 formation energies by 0.05 (root mean squares; 2 and 4% of the gap). From each method's conduction edge, 136 levels lay on average 0.53 eV higher in r²SCAN than in the RPA with G₀W₀'s edge, and 0.38 higher in HSE06 (20 and 14% of G₀W₀'s gap). DD-PBE0's and HISS's differed from the RPA's by 2 and 4% of it (root mean squares), though their gaps are 19 and 23% wider. None of those was a one-electron level, or that of a hydroxyl's own search. The following tests are of the same methods in amorphous In–Ga–Zn oxides, and not in this film. At 34 sites r²SCAN's search was repeated with twice the effort and another seed. Of their 60 forms, 49 kept their energy within 0.05 eV. Seven came out lower, by up to 0.4 eV (about 30% of r²SCAN's gap), and four higher, by up to 0.75. Forms in five compositions were relaxed again in cells eight times as large, in r²SCAN at the lower cutoff and with no new search. Some bare vacancies then gave their electrons to the band, and fell by 0.4 to 1.5 eV (30% of r²SCAN's gap or more), so the small cell can hold forms that a film wouldn't. They were all three neutral ones whose filled level lay within 0.3 eV of the conduction edge, three of 13 from there to 0.7, and seven of nine at +1 within 0.6, but none of 13 deeper forms. With electrons kept at the defect, 39 levels moved by 0.05 eV (root mean square; 4% of that gap), and 81 formation energies by 0.06, but 20 others, in which more than five atoms move over 0.5 Å, by 0.18 (15%). Where the ionised vacancy barely stays at its site, how far it settles depends on the search. ", "lab_check": "Nothing that this method gives for defects in this film has been checked against measurements. Against six measured amorphous oxides with Sn or Mg, HSE06's gaps were on average 31% too narrow, and HISS's and DD-PBE0's 12 and 15% off (root mean squares). What follows is of the same method in oxides of In, Ga and Zn alone. We found no measured thermodynamic level or formation energy of this defect in an amorphous film, so those and their trends with composition are unchecked. In crystalline ZnO, each method makes the vacancy deep, with no stable +1 charge, as is observed. Its filled level's depth there was 32% (1.0 eV) less than its absorption peak's energy in HSE06, which misses our bar of 0.8 eV, and 9 to 11% less in DD-PBE0 and HISS. With no bar set, 53 neutral vacancies' filled levels in amorphous InGaZnO₄ were compared with the mean optical depths of states in two sorts of transistor, which were put down to vacancies only by comparison with DFT. On average HSE06's were 17 and 31% too shallow, DD-PBE0's 36 and 13% too deep, and HISS's within 15%. HSE06's gap of amorphous InGaZnO₄ is 21% under measured ones, and DD-PBE0's and HISS's are 8 to 9% over.", "cell": {"atoms": "In50 Nb10 O100", "side_Å": 13.0, "film's_density_g/cm³": 6.45}, "site": "cell 3, site 90 (In2Nb), an O that was chosen at random, apart from its cell's others", "that_O_in_the_perfect_film": {"its_metals_(and_how_many_O_each_has)": "Nb at 1.89 Å (6 O), In at 2.08 Å (5 O), In at 2.21 Å (6 O)", "Bader_charge_e": -1.21, "electron's_potential_energy_over_the_mean_at_O_eV": -0.1, "atoms_within_3.5_Å_xyz": "O 0.00 0.00 0.00; Nb -0.09 0.53 1.81; In -1.03 -0.17 -1.80; In -0.13 -2.17 0.43; O -1.80 1.63 1.09; O -1.78 -1.21 1.62; O 0.88 -1.06 2.35; O 1.87 -2.02 -0.51; O 0.86 0.30 -2.68; O -1.22 -2.23 -1.42; O 1.29 1.67 2.09; O -2.05 1.54 -2.06; O 1.83 2.83 -0.93"}, "cell's_gap_eV": {"r²SCAN": 1.59, "HSE06": 2.57, "DD-PBE0": 3.21, "HISS": 3.47, "HSE06, relaxed": 2.66}, "calculated_static_permittivity_in_the_correction": 19.2, "charges": [{"charge": "+2", "starting_structures": "21, of which 21 went to another place or bonding", "has_settled_at_another_O_site": {"its_metals_(and_how_many_O_each_has)": "In at 2.14 Å (6 O), In at 2.16 Å (6 O), In at 2.24 Å (6 O), Nb at 2.43 Å (6 O)", "Bader_charge_e": -1.29, "electron's_potential_energy_over_the_mean_at_O_eV": 0.14}, "from_the_chosen_site_Å": 2.69, "film's_change": {"furthest_move": "O by 2.00 Å", "move_over_0.5_Å": "4 O and 3 In", "bonds_broken": "5 In–O", "bonds_made": "5 In–O"}, "atoms_within_3.5_Å_xyz": "O 1.12 0.98 -1.34; In -1.36 -1.56 1.20; O -0.47 -2.28 -0.57; In 1.82 -0.98 -1.28; O 2.35 0.14 0.73; Nb 1.74 1.94 0.24; O 0.65 2.25 1.74; O -3.01 -0.34 0.21; O -2.17 2.16 0.65; O 0.56 -1.08 -3.07; In -2.87 1.13 -1.24; O 0.46 3.33 -0.45; O -0.19 -1.84 2.88; O -1.92 0.30 -2.88", "formation_energy_eV": {"r²SCAN": 3.3, "HSE06": 3.4, "DD-PBE0": 4.0, "HISS": 4.45, "HSE06, relaxed": 3.42}, "of_which_the_images'_correction_in_r²SCAN_eV": 0.31, "a_lower_form_one_hop_away": {"hop": "the vacancy moves", "barrier_in_r²SCAN_eV": 0.82, "formation_energy_eV": {"r²SCAN": 3.22, "HSE06": 3.26, "DD-PBE0": 3.86, "HISS": 4.14, "HSE06, relaxed": 3.3}}}, {"charge": "+1", "starting_structures": "3, of which 1 gave electrons to the conduction band", "trapped_electrons": {"of_the_highest_filled_level": "In with 4 O has 19% (and gains 0.35 e), Nb with 5 O has 9% (and gains 0.14 e), In with 5 O has 6% (and gains 0.14 e)", "closest_of_those_metals": "In–In at 3.05 Å, against 3.13 in the perfect film"}, "film's_change": {"furthest_move": "O by 0.25 Å"}, "trapped_electrons'_Kohn–Sham_level_eV": {"r²SCAN": -0.38, "HSE06": -0.78, "DD-PBE0": -1.38, "HISS": -1.22, "HSE06, relaxed": -0.94}, "formation_energy_eV": {"r²SCAN": 4.0, "HSE06": 4.01, "DD-PBE0": 4.32, "HISS": 4.81, "HSE06, relaxed": 4.05}, "of_which_the_images'_correction_in_r²SCAN_eV": 0.08}, {"charge": "0", "starting_structures": "27, of which 6 gave electrons to the conduction band", "trapped_electrons": {"of_the_highest_filled_level": "In with 3 O has 27% (and gains 0.85 e), Nb with 5 O has 14% (and gains 0.25 e)", "closest_of_those_metals": "In–Nb at 2.88 Å, against 3.79 in the perfect film"}, "film's_change": {"furthest_move": "In by 1.87 Å", "move_over_0.5_Å": "1 In", "bonds_broken": "2 In–O", "bonds_made": "1 In–O"}, "atoms_within_3.5_Å_xyz": "In 0.14 0.95 -0.79; Nb -0.21 0.44 2.02; In -0.19 -2.11 0.26; O -1.73 -1.12 1.57; O 1.82 -1.76 -0.55; O 0.84 -1.13 2.25; O -1.76 1.67 1.18; O 0.94 0.42 -2.65; O -1.66 1.52 -1.74; O 1.24 1.52 2.25; O -1.39 -2.32 -1.38; O 1.62 2.71 -0.97", "trapped_electrons'_Kohn–Sham_level_eV": {"r²SCAN": -1.01, "HSE06": -1.62, "DD-PBE0": -2.25, "HISS": -2.2, "HSE06, relaxed": -1.63}, "formation_energy_eV": {"r²SCAN": 3.8, "HSE06": 3.53, "DD-PBE0": 3.54, "HISS": 3.89, "HSE06, relaxed": 3.54}, "a_lower_form_one_hop_away": {"hop": "the vacancy moves", "barrier_in_r²SCAN_eV": 0.69, "formation_energy_eV": {"r²SCAN": 2.91, "HSE06": 2.49, "DD-PBE0": 2.51, "HISS": 2.8, "HSE06, relaxed": 2.48}}}], "level_(+2/0)_from_the_conduction_edge_eV": {"r²SCAN": 0.25, "HSE06": 0.07, "DD-PBE0": -0.23, "HISS": -0.28, "HSE06, relaxed": 0.06}, "that_level_with_the_lower_forms_one_hop_away_eV": {"r²SCAN": -0.15, "HSE06": -0.38, "DD-PBE0": -0.68, "HISS": -0.67, "HSE06, relaxed": -0.41}, "stable_charge_at_the_conduction_edge,_before_any_hop": {"r²SCAN": "+2", "HSE06": "+2", "DD-PBE0": "0", "HISS": "0", "HSE06, relaxed": "+2"}, "those_methods_agree_on_it": false, "levels_with_every_charge_at_the_chosen_site_eV": {"(+1/0)": {"r²SCAN": -0.2, "HSE06": -0.48, "DD-PBE0": -0.78, "HISS": -0.91, "HSE06, relaxed": -0.51}}, "notes": ["At charge +1, in r²SCAN, the highest filled level lies over the conduction edge or within 0.6 eV of it, so in a larger cell the band may take its electrons.", "In r²SCAN, HSE06 and relaxed HSE06, the other charge is the stable one after that hop."], "note_on_the_runs": "A run of rough relaxations has up to four, with the time of all and the steps of the longest.", "run_times": ["rough r²SCAN relaxations of a search, in our DFT code, 32 runs (159 to 160 atoms): 78 to 1,220 s each on 4 vCPUs (AMD EPYC, AMD EPYC 9755, Intel Xeon).", "relaxations with a learned potential, and not DFT (159 atoms): 6 s on one shared H100.", "r²SCAN relaxation and single point, in our DFT code, 4 runs (159 to 160 atoms): 257 to 832 s each on 8 vCPUs (AMD EPYC, Intel Xeon).", "single points in HSE06, DD-PBE0, HISS, with the search for lower states, in our DFT code, 4 runs (159 to 160 atoms): 47 to 97 s each on one H100.", "HSE06 relaxation and single point, in our DFT code, 4 runs (159 to 160 atoms): 25 to 45 s each on one H100.", "the molecule O₂ in each method, in our DFT code (2 atoms): 290 s on 8 vCPUs (AMD EPYC).", "r²SCAN force constants by finite differences, in our DFT code (160 atoms): 183 s on 8 vCPUs (AMD EPYC).", "single points in r²SCAN, HSE06, DD-PBE0, HISS, with the search for lower states, in our DFT code (160 atoms): 131 s on one H100.", "single points in HSE06, with the search for lower states, in our DFT code (160 atoms): 38 s on one H100."]}